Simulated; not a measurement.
{"material": "amorphous SiO₂/largely crystalline HfO₂ with an oxide layer of 50% Mg and 50% Sr", "family": "dipole layers between amorphous silica and largely crystalline hafnia", "design": {"dopant": "Mg", "codopant": "Sr", "share": 50}, "added_cations_1e14_per_cm2": {"Mg": 3.63, "Sr": 3.63}, "method": "Learned potentials made this structure. NEP89 quenched the two films, and PET-MAD relaxed them, and then, with every mass set to 25 u, melted the middle of the stack at 5000 K, held it at 3200 K for 4.5 ps, cooled it to 1400 K in 9 ps and then to 100 K, and relaxed it. r²SCAN at 500 eV (PAW, Γ point, dipole correction) then relaxed it for up to 12 steps, towards 0.12 eV/Å. Atoms tagged 0 stayed where the potentials put them, and those tagged 2 moved as one body. The undoped stacks' and crystalline oxides' values were calculated beforehand in the DFT code, with the same PAW files. A threshold shift is the vacuum step of a blank, which is the same stack with a layer of HfO₂, less this stack's.", "check_against_measurements": "This method missed its check: for six elements, differences between mean shifts were 0.32 V off, where 0.25 was allowed and predicting no change gives 0.44. That supports a large change's direction, and not its size. The other quantities are unchecked. Measured with Sr alone, in other stacks: the most negative of five caps of unknown dose (Kirsch et al., Applied Physics Letters, 2008), whose shifts were 0.25 to 0.6 V in size (Sivasubramani et al., VLSI Symposium 2007).", "limits": "There is no silicon channel, gate metal or fixed charge, and the layer was put at the interface by hand. The potentials have no explicit long-range electrostatics. PET-MAD's energies favour large dipoles more than r²SCAN's do, so it probably exaggerates differences between layers. The slab's free faces can set its gap. The melt's height is fixed by an assumed volume for each oxide, which the added thickness mostly repeats.", "note": "This is one small glass. Its step scatters from glass to glass by 0.6 to 1.2 V, depending on the layer, so only the mean of many is a prediction. A state's shares are as the DFT code divides it among the atoms, and another division would give other shares.", "zero_of_the_shifts": "The blank only adds HfO₂ to HfO₂, which should shift nothing, yet its vacuum step lies 0.26 ± 0.05 V from that of the stack with no layer, for an unknown cause. So the zero of these shifts is unsure by about that much, and those from the blank were mostly more negative than the measured ones.", "threshold_shift_of_all_cells_V": {"mean": -0.717, "standard_error": 0.08, "cells": 128, "mean_from_the_stack_with_no_layer": -0.452}, "r2SCAN": {"vacuum_step_hafnia_less_silica_eV": -0.443, "slab_gap_eV": 4.166, "highest_filled_state_shares": {"O": 0.95, "Si": 0.0, "Hf": 0.05, "Mg": 0.0, "Sr": 0.0}, "lowest_empty_state_shares": {"O": 0.42, "Si": 0.0, "Hf": 0.57, "Mg": 0.0, "Sr": 0.0}, "threshold_shift_V": -1.556, "largest_force_left_eV_per_angstrom": 0.055, "dopants": {"Mg": {"effective_coordination_number": 3.87, "oxygen_bond_angstrom": 1.974, "share_of_its_oxygens_on_Si": 0.5, "share_of_its_oxygens_on_Hf": 0.57}, "Sr": {"effective_coordination_number": 5.39, "oxygen_bond_angstrom": 2.603, "share_of_its_oxygens_on_Si": 0.45, "share_of_its_oxygens_on_Hf": 0.55}}, "Si_O_Si_bridges": 44, "oxygens_on_one_Si": 8, "O_O_bonds": 0}, "HSE06_on_that_structure": {"vacuum_step_hafnia_less_silica_eV": -0.554, "slab_gap_eV": 5.263}, "structure_from_the_learned_potentials": {"cell_angstrom": [10.5, 10.5, 29.0], "elements": "O O O O Si O O Si O O O Si O O Si O O Si O O O O O O O O O O Si O Si O Si O O Si O Si O O O O Si O Si O O Si O O Si Si Si O O Si O O O O O Si Si O Si Si O Si Si Si O O O O O O O O O O O Hf Hf O Hf Hf O O O O O O O O O O O O O Hf O Hf O Hf O O O Hf O O O O Hf O O O O O Hf O Hf O Hf Hf Hf Hf Hf Hf Hf Hf O O O Hf Hf O O Hf O O O Hf O Hf O Mg O Sr O O Sr Mg O Mg O O Mg Sr Sr O", "tags": "1011110101001111001100110100100110001000100101010101011100000001010010011121111122212121112221212222221212111222111122121121111121221222222211121111111111111111", "positions_angstrom": [[1.414, 1.691, 10.322], [8.316, 8.392, 5.652], [4.247, 2.144, 9.903], [2.376, 8.569, 11.559], [1.176, 1.337, 11.913], [9.214, 4.626, 12.736], [6.318, 6.711, 5.473], [3.006, 4.778, 13.234], [1.421, 1.264, 5.727], [6.406, 0.95, 10.484], [6.534, 1.057, 6.152], [5.37, 5.598, 6.165], [4.82, 7.881, 11.984], [4.256, 4.874, 9.62], [8.899, 7.556, 11.038], [0.181, 2.534, 12.354], [9.181, 1.003, 5.793], [1.27, 0.757, 9.024], [8.404, 7.387, 12.536], [8.195, 2.222, 11.908], [0.269, 9.429, 5.928], [5.67, 9.144, 5.96], [3.384, 8.629, 14.155], [3.619, 7.419, 9.53], [2.613, 5.385, 7.768], [6.088, 3.588, 11.053], [7.86, 4.992, 8.329], [8.038, 2.604, 7.51], [4.5, 3.629, 10.591], [3.978, 0.631, 5.928], [2.709, 4.539, 6.384], [8.96, 6.226, 10.16], [3.819, 8.422, 10.834], [3.137, 3.019, 6.681], [5.168, 0.045, 8.225], [8.206, 8.943, 8.552], [1.158, 9.709, 9.55], [0.126, 0.5, 6.311], [1.202, 4.577, 5.792], [2.591, 0.856, 8.097], [2.344, 1.122, 12.978], [9.595, 8.329, 7.974], [6.825, 8.054, 6.234], [5.883, 7.55, 14.453], [2.78, 1.459, 6.596], [4.206, 9.948, 10.443], [8.992, 4.563, 5.99], [4.495, 7.604, 13.623], [10.44, 6.802, 5.999], [5.784, 1.802, 12.965], [10.389, 5.257, 6.472], [0.979, 9.127, 11.037], [3.793, 6.082, 8.609], [0.333, 10.405, 11.855], [9.524, 3.717, 10.189], [6.584, 2.112, 11.646], [3.939, 5.173, 5.496], [8.042, 10.459, 7.987], [7.034, 8.044, 7.863], [0.086, 0.824, 7.923], [4.993, 6.322, 7.566], [9.786, 8.22, 6.358], [7.77, 4.099, 6.98], [8.227, 8.788, 10.173], [9.235, 4.966, 9.199], [4.984, 0.666, 9.722], [6.305, 4.276, 6.321], [5.329, 0.082, 6.602], [9.378, 3.364, 11.78], [7.97, 1.132, 6.875], [10.423, 5.112, 8.107], [10.498, 7.879, 11.272], [6.779, 3.442, 19.242], [8.582, 7.859, 16.701], [5.64, 7.071, 23.473], [7.264, 8.073, 19.042], [4.266, 3.644, 19.82], [9.568, 10.394, 19.838], [1.539, 1.331, 18.808], [2.019, 9.264, 16.592], [8.403, 1.819, 21.71], [1.683, 8.816, 23.099], [4.269, 0.068, 22.0], [10.474, 6.661, 15.052], [9.517, 3.569, 22.0], [5.459, 5.179, 19.405], [5.681, 5.314, 21.517], [1.496, 4.229, 18.021], [0.421, 9.552, 14.494], [1.72, 1.666, 15.957], [8.082, 7.065, 23.525], [2.83, 0.067, 23.523], [3.154, 5.318, 21.711], [4.315, 0.015, 19.903], [0.39, 7.069, 23.471], [9.173, 2.324, 17.721], [5.64, 3.567, 23.474], [0.433, 8.815, 21.514], [2.831, 3.567, 23.527], [1.682, 5.317, 23.099], [8.082, 0.066, 23.523], [6.935, 8.816, 23.1], [7.918, 4.681, 15.472], [1.683, 1.815, 23.099], [9.574, 6.949, 19.95], [0.431, 5.318, 21.513], [9.157, 5.089, 17.817], [9.13, 8.503, 18.718], [4.606, 7.083, 19.744], [3.154, 1.818, 21.71], [8.405, 8.816, 21.71], [8.402, 5.318, 21.709], [7.548, 3.874, 17.269], [9.814, 9.972, 17.278], [9.868, 3.625, 19.94], [6.107, 5.297, 17.58], [8.082, 3.569, 23.526], [5.681, 1.809, 21.517], [5.508, 0.487, 16.526], [0.43, 1.808, 21.515], [10.196, 1.737, 19.335], [6.56, 0.352, 18.605], [6.934, 1.815, 23.101], [5.567, 8.939, 19.25], [2.329, 10.225, 14.9], [0.215, 8.38, 16.118], [2.432, 2.518, 17.521], [8.604, 0.878, 16.41], [4.268, 3.568, 22.003], [5.527, 1.849, 19.413], [2.831, 7.067, 23.524], [5.682, 8.815, 21.516], [0.455, 7.498, 18.035], [9.519, 0.068, 21.998], [6.934, 5.317, 23.101], [3.154, 8.817, 21.71], [0.39, 3.569, 23.469], [4.269, 7.069, 22.0], [5.641, 0.068, 23.472], [0.39, 0.067, 23.471], [6.834, 2.095, 16.523], [0.097, 5.349, 19.089], [4.165, 0.711, 15.12], [9.519, 7.068, 21.998], [7.153, 10.124, 15.621], [6.667, 8.221, 16.133], [1.529, 5.278, 12.95], [6.897, 5.453, 13.441], [3.625, 3.822, 11.953], [4.343, 1.85, 17.731], [8.692, 10.235, 13.31], [3.997, 2.09, 13.674], [9.334, 1.482, 14.791], [9.028, 6.071, 16.158], [5.158, 9.072, 17.267], [4.097, 5.982, 13.503], [10.398, 6.298, 13.123], [1.996, 9.36, 19.077], [0.429, 3.407, 14.718], [3.062, 3.684, 14.42]]}, "structure_after_r2SCAN": {"cell_angstrom": [10.5, 10.5, 29.0], "elements": "O O O O Si O O Si O O O Si O O Si O O Si O O O O O O O O O O Si O Si O Si O O Si O Si O O O O Si O Si O O Si O O Si Si Si O O Si O O O O O Si Si O Si Si O Si Si Si O O O O O O O O O O O Hf Hf O Hf Hf O O O O O O O O O O O O O Hf O Hf O Hf O O O Hf O O O O Hf O O O O O Hf O Hf O Hf Hf Hf Hf Hf Hf Hf Hf O O O Hf Hf O O Hf O O O Hf O Hf O Mg O Sr O O Sr Mg O Mg O O Mg Sr Sr O", "tags": "1011110101001111001100110100100110001000100101010101011100000001010010011121111122212121112221212222221212111222111122121121111121221222222211121111111111111111", "positions_angstrom": [[1.386, 1.694, 10.313], [8.316, 8.392, 5.652], [4.224, 2.154, 9.797], [2.322, 8.569, 11.529], [1.075, 1.312, 11.884], [9.088, 4.594, 12.677], [6.318, 6.711, 5.473], [2.87, 4.683, 13.103], [1.421, 1.264, 5.727], [6.337, 0.93, 10.494], [6.534, 1.057, 6.152], [5.37, 5.598, 6.165], [4.767, 7.876, 11.915], [4.264, 4.899, 9.622], [8.871, 7.543, 11.014], [0.103, 2.518, 12.33], [9.181, 1.003, 5.793], [1.27, 0.757, 9.024], [8.38, 7.379, 12.511], [8.12, 2.2, 11.851], [0.269, 9.429, 5.928], [5.67, 9.144, 5.96], [3.264, 8.45, 14.091], [3.577, 7.44, 9.481], [2.613, 5.385, 7.768], [6.017, 3.581, 11.04], [7.86, 4.992, 8.329], [8.038, 2.604, 7.51], [4.438, 3.607, 10.545], [3.978, 0.631, 5.928], [2.709, 4.539, 6.384], [8.926, 6.214, 10.149], [3.757, 8.436, 10.791], [3.137, 3.019, 6.681], [5.168, 0.045, 8.225], [8.206, 8.943, 8.552], [1.164, 9.7, 9.514], [0.126, 0.5, 6.311], [1.202, 4.577, 5.792], [2.591, 0.856, 8.097], [2.227, 1.024, 12.935], [9.595, 8.329, 7.974], [6.825, 8.054, 6.234], [5.78, 7.361, 14.32], [2.78, 1.459, 6.596], [4.122, 9.969, 10.411], [8.992, 4.563, 5.99], [4.388, 7.475, 13.514], [10.44, 6.802, 5.999], [5.678, 1.834, 12.947], [10.389, 5.257, 6.472], [0.931, 9.122, 10.996], [3.793, 6.082, 8.609], [0.217, 10.395, 11.764], [9.501, 3.694, 10.158], [6.507, 2.105, 11.641], [3.939, 5.173, 5.496], [8.042, 10.459, 7.987], [7.034, 8.044, 7.863], [0.086, 0.824, 7.923], [4.993, 6.322, 7.566], [9.786, 8.22, 6.358], [7.77, 4.099, 6.98], [8.195, 8.789, 10.168], [9.235, 4.966, 9.199], [4.934, 0.668, 9.703], [6.305, 4.276, 6.321], [5.329, 0.082, 6.602], [9.304, 3.331, 11.744], [7.97, 1.132, 6.875], [10.423, 5.112, 8.107], [10.463, 7.867, 11.188], [6.459, 3.221, 19.075], [8.392, 7.654, 16.563], [5.281, 6.796, 23.272], [6.985, 7.841, 18.846], [3.895, 3.355, 19.579], [9.234, 10.153, 19.646], [1.286, 1.071, 18.692], [1.841, 9.093, 16.492], [8.044, 1.545, 21.509], [1.324, 8.542, 22.898], [3.91, -0.207, 21.798], [10.333, 6.422, 15.014], [9.158, 3.295, 21.798], [5.102, 4.906, 19.193], [5.322, 5.04, 21.316], [1.229, 3.998, 17.884], [0.306, 9.298, 14.341], [1.621, 1.506, 15.873], [7.723, 6.791, 23.324], [2.472, -0.208, 23.322], [2.795, 5.043, 21.51], [4.023, -0.25, 19.697], [0.031, 6.795, 23.27], [8.961, 2.13, 17.536], [5.281, 3.292, 23.273], [0.074, 8.541, 21.313], [2.472, 3.292, 23.326], [1.323, 5.042, 22.898], [7.723, -0.208, 23.322], [6.576, 8.542, 22.899], [7.655, 4.509, 15.329], [1.324, 1.54, 22.898], [9.236, 6.672, 19.749], [0.072, 5.043, 21.312], [8.901, 4.856, 17.652], [8.865, 8.283, 18.565], [4.264, 6.832, 19.537], [2.795, 1.544, 21.509], [8.046, 8.542, 21.509], [8.043, 5.044, 21.508], [7.283, 3.676, 17.104], [9.596, 9.779, 17.101], [9.541, 3.355, 19.756], [5.788, 5.048, 17.396], [7.722, 3.294, 23.325], [5.322, 1.534, 21.316], [5.356, 0.263, 16.356], [0.071, 1.534, 21.314], [9.928, 1.476, 19.154], [6.315, 0.114, 18.442], [6.574, 1.541, 22.9], [5.276, 8.662, 19.048], [2.183, 10.048, 14.812], [0.05, 8.189, 16.019], [2.241, 2.301, 17.506], [8.444, 0.708, 16.206], [3.909, 3.294, 21.802], [5.268, 1.582, 19.232], [2.472, 6.792, 23.323], [5.323, 8.54, 21.315], [0.236, 7.339, 17.941], [9.16, -0.206, 21.797], [6.575, 5.042, 22.9], [2.795, 8.543, 21.508], [0.032, 3.294, 23.268], [3.91, 6.794, 21.799], [5.282, -0.206, 23.271], [0.031, -0.207, 23.27], [6.653, 1.882, 16.345], [-0.198, 5.074, 18.971], [4.027, 0.502, 14.954], [9.16, 6.793, 21.796], [7.015, 9.928, 15.427], [6.511, 8.038, 15.987], [1.405, 5.208, 12.814], [6.742, 5.314, 13.287], [3.472, 3.724, 11.832], [4.145, 1.597, 17.529], [8.57, 10.04, 13.176], [3.86, 1.987, 13.654], [9.245, 1.318, 14.624], [8.807, 5.867, 16.02], [4.968, 8.846, 17.057], [3.988, 5.873, 13.294], [10.293, 6.208, 13.087], [1.751, 9.088, 18.98], [0.345, 3.322, 14.738], [2.925, 3.614, 14.307]]}, "run_times": ["melt and quench of 2 cells with the learned potential PET-MAD, 64 runs (160 atoms): 1,977 to 6,755 s each on 4 vCPUs (AMD EPYC, Intel Xeon).", "r²SCAN relaxation, 128 runs (160 atoms): 87 to 1,146 s each on 16 vCPUs (AMD EPYC, Intel Xeon).", "HSE06 single point, 4 runs (160 atoms): 406 to 487 s each on 16 vCPUs (AMD EPYC)."]}